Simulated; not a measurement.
{"subject": "Diffusion of Li along the coincidence interface of Cu(111) with N-terminated TiN(111)", "series": ["Solutes and the host's own atoms diffusing along the coincidence interface of Cu(111) with N-terminated TiN(111), in which the moving element changes", "Diffusion of Li along interfaces of Cu (fcc), in which the liner or cap changes"], "method": "Plane-wave PAW r²SCAN, at a cutoff of 510 eV, with no spin–orbit coupling, zero-point energy, tunnelling or entropy. The periodic cell has 147 sites and one defect, 8.8 Å from its images. Its size is fixed, as are the atoms at its second interface, 14.0 Å away through the Cu and 8.9 Å on the other side. The perfect crystal's cell has 108 sites, and meshes that are about as dense. A learned potential proposed the defect's forms and the hops between them, some of several atoms at once, from 4.5 Å into the Cu, where heights are negative, to 1.0 Å beyond the interface. The guest wasn't tried on the sites of the TiN or inside that, where it may lie lower. An optimiser of ours then relaxed on r²SCAN's forces the forms that might be lowest, and the forms and saddles of the lowest routes, aiming at 0.03 eV/Å, on 6 k-points and with a Gaussian smearing of 0.25 eV. Those runs had no spin. Hops in which atoms pass from site to site in a ring round the cell were left out. Each relaxed hop was traced from end to end, in steps that move no atom by more than about 1 Å, so a short one may have no points but its ends and its top. No frequencies were calculated. Each energy is a single point on 36 k-points, with a search for lower electronic states, extrapolated from a smearing of 0.15 eV. There the program solves a few k-points and interpolates to the rest, and the search's trials take a coarser mesh. The other methods are such single points on r²SCAN's deciding structures, on 36 k-points, scaled to their own volume of Cu: PBEsol (480 eV, lengths × 0.9964) and RPBE (480 eV, lengths × 1.0269). Lengths, charges and moments are r²SCAN's. A route is a chain of hops that carries Li on without end, at least partly along the named direction, and its migration barrier is its highest point over that defect's lowest form. A guest and its vacancy or extra atom travel together, within about half the cell's width, so routes on which they part are left out. Each activation energy counts from the lowest state in its own cell, so where the interface binds the mover it can have a higher one than the crystal and still carry more. An activation energy adds the cost of forming that defect from the lowest state of Li in the same cell, with the host's atoms taken from or given to the perfect crystal.", "known_errors": "In random cases without a gap, a second search, twice as hard and on another potential, changed the easiest direction's value by 0.03 eV on average (2% of the mean value), and by over 0.1 eV in 4 of 32, and the other direction's by 0.02 eV on average (1% of the mean value), and by over 0.1 eV in 3 of 32. In tests, mostly of metals' grain boundaries, a new search in a cell of about twice the area changed the easiest direction's value by 0.15 eV on average (8% of the mean value), and by over 0.1 eV in 7 of 12, and the other direction's by 0.13 eV on average (6% of the mean value), and by over 0.1 eV in 3 of 11. One ordered boundary or interface at 0 K isn't a real one, which is more disordered and has many routes.", "lab_check": "This sort missed its lab check, of activation energies along wires' interfaces. Differences between liners or caps were off by 0.39 eV, or 128% of their measured size. Real liners and caps are often amorphous, and ours are crystals.", "clean_interface": {"method": "r²SCAN", "surface_cells_of_wire_and_partner": [4, 3], "angle_between_their_shortest_lattice_vectors_deg": 30.0, "wire_strain_percent": 0, "partner_principal_strains_percent": [-2.4, -2.4], "wire_thickness_A": 14.0, "partner_thickness_A": 8.9, "wire_atoms_in_a_full_layer": 12, "wire_atoms_added_at_the_interface": 0, "wires_outer_layers": [{"atoms": 12, "spacing_from_the_partners_first_layer_A": 1.69}], "pairs_across_the_interface": {"Cu-N": {"shortest_A": 1.9, "within_2.44_A": {"pairs_per_nm2": 31.6, "mean_A": 2.13}}, "Cu-Ti": {"shortest_A": 2.81, "within_3.5_A": {"pairs_per_nm2": 27.1, "mean_A": 3.06}}}, "work_of_separation_J_m2": 2.07, "work_of_parting_one_layer_within_the_wire_J_m2": 3.47, "found_by": "learned potentials' searches over translations and the number of the wire's atoms, with the lowest forms relaxed in r²SCAN. The orientation and termination were chosen, and the interface was kept sharp."}, "doubts": ["Some of these results are doubtful; see the notes after them."], "in_the_perfect_crystal": [{"defect": "Li on a site", "searched": {"PET-MAD": {"starts": 5, "forms": 1}, "r²SCAN": {"forms": 1}}, "forms": [{"form": "A", "Li": {"neighbours_A": {"Cu": [2.54, 2.54, 2.54, 2.54, 2.54, 2.54, 2.54, 2.54, 2.54, 2.54, 2.54, 2.54]}, "next_atom_beyond_those_A": 3.56, "Voronoi_volume_A3": 11.6, "from_the_nearest_Cu_site_A": 0.0, "Bader_charge_e": 0.84}, "over_the_lowest_form_eV": {"r²SCAN": 0.0}}], "lowest_form_over_the_lowest_state_of_Li_here_eV": {"r²SCAN": 0.0, "PBEsol": 0.0, "RPBE": 0.0}}, {"defect": "Li in place of Cu, with one Cu vacancy", "searched": {"PET-MAD": {"starts": 20, "forms": 9, "paths": 26}, "r²SCAN": {"forms": 9, "paths": 2, "further_tops_looked_at": 8}}, "forms": [{"form": "A", "Li": {"neighbours_A": {"Cu": [2.5, 2.5, 2.5, 2.5, 2.53, 2.53, 2.59, 2.59, 2.59, 2.59, 2.65]}, "next_atom_beyond_those_A": 3.43, "Voronoi_volume_A3": 12.8, "from_the_nearest_Cu_site_A": 0.14, "Bader_charge_e": 0.84}, "emptiest_Cu_site_before_it_was_emptied": {"neighbours_A": {"Cu": [2.53, 2.53, 2.53, 2.53, 2.53, 2.53, 2.53, 2.53, 2.53, 2.53, 2.53, 2.53]}, "next_atom_beyond_those_A": 3.58, "Voronoi_volume_A3": 11.4}, "nearest_atom_to_that_site_now_A": 2.39, "Li_to_that_A": 2.39, "over_the_lowest_form_eV": {"r²SCAN": 0.0}}, {"form": "B", "Li": {"neighbours_A": {"Cu": [2.53, 2.53, 2.53, 2.53, 2.54, 2.54, 2.54, 2.54, 2.54, 2.54, 2.55, 2.56]}, "next_atom_beyond_those_A": 3.55, "Voronoi_volume_A3": 11.6, "from_the_nearest_Cu_site_A": 0.02, "Bader_charge_e": 0.84}, "emptiest_Cu_site_before_it_was_emptied": {"neighbours_A": {"Cu": [2.53, 2.53, 2.53, 2.53, 2.53, 2.53, 2.53, 2.53, 2.53, 2.53, 2.53, 2.53]}, "next_atom_beyond_those_A": 3.58, "Voronoi_volume_A3": 11.4}, "nearest_atom_to_that_site_now_A": 2.48, "Li_to_that_A": 5.04, "over_the_lowest_form_eV": {"r²SCAN": 0.02}}, {"form": "C", "Li": {"neighbours_A": {"Cu": [2.54, 2.54, 2.54, 2.54, 2.54, 2.54, 2.54, 2.54, 2.54, 2.54, 2.54, 2.54]}, "next_atom_beyond_those_A": 3.56, "Voronoi_volume_A3": 11.6, "from_the_nearest_Cu_site_A": 0.01, "Bader_charge_e": 0.84}, "emptiest_Cu_site_before_it_was_emptied": {"neighbours_A": {"Cu": [2.53, 2.53, 2.53, 2.53, 2.53, 2.53, 2.53, 2.53, 2.53, 2.53, 2.53, 2.53]}, "next_atom_beyond_those_A": 3.58, "Voronoi_volume_A3": 11.4}, "nearest_atom_to_that_site_now_A": 2.5, "Li_to_that_A": 6.19, "over_the_lowest_form_eV": {"r²SCAN": 0.04}}, {"form": "D", "Li": {"neighbours_A": {"Cu": [2.53, 2.53, 2.54, 2.54, 2.54, 2.54, 2.54, 2.54, 2.54, 2.55, 2.55, 2.55]}, "next_atom_beyond_those_A": 3.55, "Voronoi_volume_A3": 11.6, "from_the_nearest_Cu_site_A": 0.01, "Bader_charge_e": 0.84}, "emptiest_Cu_site_before_it_was_emptied": {"neighbours_A": {"Cu": [2.53, 2.53, 2.53, 2.53, 2.53, 2.53, 2.53, 2.53, 2.53, 2.53, 2.53, 2.53]}, "next_atom_beyond_those_A": 3.58, "Voronoi_volume_A3": 11.4}, "nearest_atom_to_that_site_now_A": 2.49, "Li_to_that_A": 4.37, "over_the_lowest_form_eV": {"r²SCAN": 0.04}}], "lowest_form_over_the_lowest_state_of_Li_here_eV": {"r²SCAN": 1.12, "PBEsol": 1.21, "RPBE": 0.97}, "main_hops": [{"hop": 1, "between_forms": ["A", "A"], "atoms_that_move_A": [["Li", 2.26]], "Li_at_the_top": {"neighbours_A": {"Cu": [2.33, 2.33, 2.33, 2.33, 2.76, 2.76, 2.77, 2.77]}, "next_atom_beyond_those_A": 3.29, "Voronoi_volume_A3": 14.5, "Bader_charge_e": 0.85}, "top_over_its_two_ends_eV": {"r²SCAN": [0.29, 0.29]}, "top_over_the_lowest_form_eV": {"r²SCAN": 0.29}}, {"hop": 2, "between_forms": ["A", "D"], "atoms_that_move_A": [["Cu", 2.46]], "Cu_at_the_top": {"neighbours_A": {"Cu": [2.33, 2.33, 2.33, 2.34, 2.7, 2.73, 2.73, 2.74]}, "next_atom_beyond_those_A": 3.2, "Voronoi_volume_A3": 14.3, "Bader_charge_e": 0.06}, "top_over_its_two_ends_eV": {"r²SCAN": [0.77, 0.73]}, "top_over_the_lowest_form_eV": {"r²SCAN": 0.77}}], "lowest_route_in_any_direction": {"hops_in_a_repeat": 7, "repeat_A": 2.53, "highest_hop": 2, "migration_barrier_eV": {"r²SCAN": 0.77, "PBEsol": 0.78, "RPBE": 0.66}}}, {"defect": "Li as an interstitial, or on a site beside an interstitial Cu atom", "not_calculated": "The learned potential put this defect's forms, and any routes that it found, over 1 eV above another's."}], "at_the_interface": [{"defect": "Li on a site", "searched": {"PET-MAD": {"starts": 20, "forms": 4}, "r²SCAN": {"forms": 1}}, "forms": [{"form": "A", "Li": {"height_A": -0.52, "neighbours_A": {"N": [2.0, 2.0]}, "next_atom_beyond_those_A": 2.5, "Voronoi_volume_A3": 10.9, "from_the_nearest_Cu_site_A": 0.37, "Bader_charge_e": 0.86}, "over_the_lowest_form_eV": {"r²SCAN": 0.0}}], "lowest_form_over_the_lowest_state_of_Li_here_eV": {"r²SCAN": 0.0, "PBEsol": 0.0, "RPBE": 0.14}}, {"defect": "Li in place of Cu, with one Cu vacancy", "searched": {"PET-MAD": {"starts": 96, "forms": 64, "paths": 87}, "r²SCAN": {"forms": 8, "paths": 11, "further_tops_looked_at": 6}}, "forms": [{"form": "A", "Li": {"height_A": -0.35, "neighbours_A": {"N": [1.99, 2.0]}, "next_atom_beyond_those_A": 2.23, "Voronoi_volume_A3": 11.1, "from_the_nearest_Cu_site_A": 0.77, "Bader_charge_e": 0.87}, "emptiest_Cu_site_before_it_was_emptied": {"height_A": -0.81, "neighbours_A": {"N": [2.17, 2.18]}, "next_atom_beyond_those_A": 2.51, "Voronoi_volume_A3": 10.9}, "nearest_atom_to_that_site_now_A": 2.1, "Li_to_that_A": 4.79, "over_the_lowest_form_eV": {"r²SCAN": 0.0}}, {"form": "B", "Li": {"height_A": -0.38, "neighbours_A": {"N": [1.98, 2.01]}, "next_atom_beyond_those_A": 2.28, "Voronoi_volume_A3": 11.9, "from_the_nearest_Cu_site_A": 0.71, "Bader_charge_e": 0.87}, "emptiest_Cu_site_before_it_was_emptied": {"height_A": -0.81, "neighbours_A": {"N": [2.17, 2.18]}, "next_atom_beyond_those_A": 2.51, "Voronoi_volume_A3": 10.9}, "nearest_atom_to_that_site_now_A": 2.18, "Li_to_that_A": 2.31, "over_the_lowest_form_eV": {"r²SCAN": 0.06}}, {"form": "C", "Li": {"height_A": -0.42, "neighbours_A": {"N": [1.97, 2.02]}, "next_atom_beyond_those_A": 2.37, "Voronoi_volume_A3": 12.0, "from_the_nearest_Cu_site_A": 0.64, "Bader_charge_e": 0.87}, "emptiest_Cu_site_before_it_was_emptied": {"height_A": -0.81, "neighbours_A": {"N": [2.17, 2.18]}, "next_atom_beyond_those_A": 2.51, "Voronoi_volume_A3": 10.9}, "nearest_atom_to_that_site_now_A": 2.19, "Li_to_that_A": 2.3, "over_the_lowest_form_eV": {"r²SCAN": 0.06}}, {"form": "D", "Li": {"height_A": -0.55, "neighbours_A": {"N": [2.0, 2.01]}, "next_atom_beyond_those_A": 2.51, "Voronoi_volume_A3": 10.9, "from_the_nearest_Cu_site_A": 0.3, "Bader_charge_e": 0.86}, "emptiest_Cu_site_before_it_was_emptied": {"height_A": -0.81, "neighbours_A": {"N": [2.17, 2.18]}, "next_atom_beyond_those_A": 2.51, "Voronoi_volume_A3": 10.9}, "nearest_atom_to_that_site_now_A": 2.19, "Li_to_that_A": 4.3, "over_the_lowest_form_eV": {"r²SCAN": 0.14}}, {"form": "E", "Li": {"height_A": -0.59, "neighbours_A": {"N": [2.0, 2.05]}, "next_atom_beyond_those_A": 2.44, "Voronoi_volume_A3": 11.6, "from_the_nearest_Cu_site_A": 0.22, "Bader_charge_e": 0.86}, "emptiest_Cu_site_before_it_was_emptied": {"height_A": -0.81, "neighbours_A": {"N": [2.17, 2.18]}, "next_atom_beyond_those_A": 2.51, "Voronoi_volume_A3": 10.9}, "nearest_atom_to_that_site_now_A": 2.2, "Li_to_that_A": 2.48, "over_the_lowest_form_eV": {"r²SCAN": 0.18}}], "lowest_form_over_the_lowest_state_of_Li_here_eV": {"r²SCAN": 0.15, "PBEsol": 0.44, "RPBE": 0.0}, "main_hops": [{"hop": 1, "between_forms": ["B", "E"], "atoms_that_move_A": [["Li", 2.21]], "Li_at_the_top": {"height_A": -0.61, "neighbours_A": {"N": [1.88, 2.27], "Cu": [2.25, 2.37, 2.46]}, "next_atom_beyond_those_A": 2.65, "Voronoi_volume_A3": 13.3, "Bader_charge_e": 0.87}, "top_over_its_two_ends_eV": {"r²SCAN": [0.46, 0.33]}, "top_over_the_lowest_form_eV": {"r²SCAN": 0.52}}, {"hop": 2, "between_forms": ["B", "D"], "atoms_that_move_A": [["Cu", 2.73]], "Cu_at_the_top": {"height_A": -0.88, "neighbours_A": {"N": [1.91]}, "next_atom_beyond_those_A": 2.3, "Voronoi_volume_A3": 13.4, "Bader_charge_e": 0.32}, "top_over_its_two_ends_eV": {"r²SCAN": [0.51, 0.43]}, "top_over_the_lowest_form_eV": {"r²SCAN": 0.57}}, {"hop": 3, "between_forms": ["one that isn't listed", "E"], "atoms_that_move_A": [["Cu", 2.73]], "Cu_at_the_top": {"height_A": -0.94, "neighbours_A": {"N": [1.88]}, "next_atom_beyond_those_A": 2.29, "Voronoi_volume_A3": 13.7, "Bader_charge_e": 0.31}, "top_over_the_lowest_form_eV": {"r²SCAN": 0.6}}, {"hop": 4, "between_forms": ["B", "E"], "atoms_that_move_A": [["Cu", 2.08]], "Cu_at_the_top": {"height_A": -0.96, "neighbours_A": {"N": [1.91], "Li": [2.22], "Cu": [2.31, 2.39, 2.53, 2.62]}, "next_atom_beyond_those_A": 3.02, "Voronoi_volume_A3": 13.4, "Bader_charge_e": 0.24}, "top_over_its_two_ends_eV": {"r²SCAN": [0.54, 0.42]}, "top_over_the_lowest_form_eV": {"r²SCAN": 0.6}}, {"hop": 5, "between_forms": ["A", "D"], "atoms_that_move_A": [["Cu", 2.72]], "Cu_at_the_top": {"height_A": -0.85, "neighbours_A": {"N": [1.94], "Cu": [2.3, 2.34, 2.37]}, "next_atom_beyond_those_A": 2.63, "Voronoi_volume_A3": 13.4, "Bader_charge_e": 0.36}, "top_over_its_two_ends_eV": {"r²SCAN": [0.62, 0.48]}, "top_over_the_lowest_form_eV": {"r²SCAN": 0.62}}], "lowest_route_along_[-101]": {"hops_in_a_repeat": 13, "repeat_A": {"[-101]": 2.53, "[1-21]": 4.38}, "highest_hop": 5, "migration_barrier_eV": {"r²SCAN": 0.62, "PBEsol": 0.55, "RPBE": 0.73}}, "lowest_route_along_[1-21]": {"hops_in_a_repeat": 13, "repeat_A": {"[-101]": 2.53, "[1-21]": 4.38}, "highest_hop": 5, "migration_barrier_eV": {"r²SCAN": 0.62, "PBEsol": 0.55, "RPBE": 0.73}}}, {"defect": "Li as an interstitial, or on a site beside an interstitial Cu atom", "not_calculated": "The learned potential put this defect's forms, and any routes that it found, over 1 eV above another's."}], "result": {"in the perfect crystal": {"carried_in_r²SCAN_by": "Li in place of Cu, with one Cu vacancy", "activation_energy_eV": {"r²SCAN": 1.89, "PBEsol": 2.0, "RPBE": 1.63}}, "along [-101]": {"carried_in_r²SCAN_by": "Li in place of Cu, with one Cu vacancy", "activation_energy_eV": {"r²SCAN": 0.78, "PBEsol": 0.99, "RPBE": 0.73}}, "along [1-21]": {"carried_in_r²SCAN_by": "Li in place of Cu, with one Cu vacancy", "activation_energy_eV": {"r²SCAN": 0.78, "PBEsol": 0.99, "RPBE": 0.73}}, "segregation_energy_eV_negative_if_bound": {"r²SCAN": -1.11, "PBEsol": -1.05, "RPBE": -1.17}, "easiest_top_over_the_lowest_state_in_the_perfect_crystal_eV": {"r²SCAN": -0.34, "PBEsol": -0.06, "RPBE": -0.44}, "easiest_direction_less_the_perfect_crystal_eV": {"r²SCAN": -1.11, "PBEsol": -1.01, "RPBE": -0.9}, "agreement": "The methods agree on the sign. In r²SCAN, PBEsol and RPBE the activation energy is lower along the interface. They span 0.21 eV, or 19% of the largest.", "with_the_segregation_energy_counted": {"about": "That difference plus the segregation energy is the change in the activation energy of the flux of Li, while it's dilute and in equilibrium with the perfect crystal. A strongly bound one soon fills its sites, and then gains less.", "easiest_direction_less_the_perfect_crystal_eV": {"r²SCAN": -2.22, "PBEsol": -2.06, "RPBE": -2.07}, "agreement": "The methods agree on the sign. In r²SCAN, PBEsol and RPBE that flux has a lower activation energy along the interface. They span 0.16 eV, or 7% of the largest."}, "log10_rates": {"about": "The common logarithm of (kT/h) exp(−E/kT), per second, with that activation energy as E. The prefactor is assumed, and entropies and correlation are left out, so it may be off by a few powers of ten.", "at_100_C": {"easiest direction": {"r²SCAN": 2.4, "PBEsol": -0.5, "RPBE": 3.0, "spread": 3.5}, "perfect crystal": {"r²SCAN": -12.6, "PBEsol": -14.1, "RPBE": -9.1, "spread": 5.0}}, "at_400_C": {"easiest direction": {"r²SCAN": 7.3, "PBEsol": 5.7, "RPBE": 7.7, "spread": 2.0}, "perfect crystal": {"r²SCAN": -1.0, "PBEsol": -1.8, "RPBE": 0.9, "spread": 2.7}}}}, "structures": {"of": "Li in place of Cu, with one Cu vacancy, at the interface, relaxed in r²SCAN", "cell_A": [[7.5849, 4.3791, 0.0], [-7.5849, 4.3791, 0.0], [0.0, 0.0, 22.9093]], "interface_at_z_A": 11.45, "symbols": "Ti Ti Ti N N N Ti Ti Ti N N N Ti Ti Ti N N N Cu Cu Cu Cu Cu Cu Cu Cu Cu Cu Cu Cu N N N Ti Ti Ti N N N Ti Ti Ti N N N N N N Ti Ti Ti N N N Ti Ti Ti N N N N N N Ti Ti Ti N N N Ti Ti Ti N N N Cu Cu Cu Cu Cu Cu Cu Cu Cu Cu Cu Cu Cu Cu Cu Cu Cu Cu Cu Cu Cu Cu Cu Cu Cu Cu Cu Cu Cu Cu Cu Cu Cu Cu Cu Cu Cu Cu Cu Cu Cu Cu Cu Cu Cu Cu Cu Cu Cu Cu Cu Cu Cu Cu Cu Cu Cu Cu Cu Cu Cu Cu Cu Cu Cu Cu Cu Cu Cu Cu Li", "lowest_form_A": [[1.69, 2.92, 18.44], [1.68, 0.01, 18.44], [4.21, 1.46, 18.44], [-0.0, 2.92, 19.38], [5.05, 0.01, 19.52], [2.52, 1.47, 19.52], [-0.84, 7.3, 18.44], [-0.85, 4.39, 18.44], [1.68, 5.84, 18.44], [-2.53, 7.3, 19.38], [2.52, 4.38, 19.52], [-0.0, 5.84, 19.52], [4.22, 7.3, 18.44], [4.21, 4.39, 18.44], [6.73, 5.84, 18.44], [2.52, 7.3, 19.38], [7.58, 4.38, 19.52], [5.05, 5.84, 19.52], [-0.0, 2.92, 21.28], [1.27, 0.71, 21.13], [3.8, 0.76, 21.13], [2.5, 2.93, 21.13], [-2.53, 7.3, 21.28], [-1.26, 5.09, 21.13], [1.27, 5.14, 21.13], [-0.03, 7.31, 21.13], [2.52, 7.3, 21.28], [3.8, 5.09, 21.13], [6.33, 5.14, 21.13], [5.03, 7.31, 21.13], [0.08, 2.92, 12.34], [5.1, 0.0, 12.29], [2.58, 1.46, 12.31], [3.42, 0.01, 13.35], [0.9, 1.45, 13.35], [3.43, 2.92, 13.36], [1.71, -0.0, 14.66], [4.24, 1.46, 14.67], [1.72, 2.92, 14.67], [2.55, 1.47, 15.9], [0.02, 2.92, 15.9], [5.08, 0.0, 15.89], [0.85, 1.46, 17.12], [3.38, 2.92, 17.12], [3.38, 0.0, 17.12], [-2.49, 7.3, 12.37], [2.58, 4.38, 12.31], [0.04, 5.81, 12.31], [0.9, 4.38, 13.35], [-1.63, 5.84, 13.31], [0.87, 7.3, 13.26], [-0.81, 4.38, 14.66], [1.71, 5.84, 14.66], [-0.81, 7.3, 14.66], [0.02, 5.84, 15.89], [-2.51, 7.3, 15.9], [2.55, 4.38, 15.9], [-1.67, 5.84, 17.12], [0.85, 7.3, 17.12], [0.85, 4.39, 17.12], [2.57, 7.3, 12.36], [7.62, 4.41, 12.31], [5.1, 5.84, 12.3], [5.96, 4.38, 13.32], [3.42, 5.83, 13.35], [5.96, 7.3, 13.31], [4.24, 4.38, 14.67], [6.77, 5.84, 14.66], [4.25, 7.3, 14.66], [5.08, 5.84, 15.89], [2.54, 7.3, 15.89], [7.61, 4.38, 15.89], [3.38, 5.84, 17.12], [5.91, 7.3, 17.11], [5.91, 4.38, 17.12], [1.19, 2.18, 0.32], [2.46, 0.02, 0.31], [4.98, 0.0, 0.27], [3.7, 2.19, 0.31], [2.38, 1.46, 2.38], [1.12, 3.65, 2.37], [-1.41, 3.65, 2.36], [-0.15, 1.46, 2.37], [1.05, 0.73, 4.44], [-0.21, 2.92, 4.42], [2.31, 2.92, 4.43], [3.58, 0.73, 4.43], [2.26, 0.0, 6.48], [0.98, 2.2, 6.5], [3.5, 2.18, 6.49], [4.78, 0.0, 6.48], [0.93, 3.68, 8.58], [2.13, 1.46, 8.59], [-0.36, 1.44, 8.54], [-1.62, 3.64, 8.54], [3.31, 0.79, 10.6], [0.72, 0.53, 10.56], [-0.4, 2.9, 10.49], [-1.33, 6.56, 0.32], [-0.07, 4.39, 0.31], [2.45, 4.38, 0.27], [1.18, 6.57, 0.31], [-0.14, 5.84, 2.38], [-1.41, 8.03, 2.37], [-3.94, 8.03, 2.37], [-2.68, 5.84, 2.36], [-1.48, 5.11, 4.42], [-2.74, 7.3, 4.43], [-0.21, 7.3, 4.42], [1.05, 5.11, 4.43], [-0.28, 4.37, 6.48], [-1.55, 6.57, 6.49], [0.98, 6.56, 6.47], [2.25, 4.37, 6.49], [-1.58, 8.04, 8.56], [-0.38, 5.84, 8.54], [-2.9, 5.84, 8.54], [-4.13, 8.0, 8.56], [0.74, 5.27, 10.57], [-1.71, 5.09, 10.58], [-2.84, 7.29, 10.51], [3.72, 6.56, 0.32], [4.99, 4.39, 0.32], [7.51, 4.38, 0.27], [6.23, 6.57, 0.31], [4.91, 5.84, 2.38], [3.65, 8.03, 2.37], [1.12, 8.03, 2.36], [2.38, 5.84, 2.37], [3.58, 5.11, 4.43], [2.32, 7.3, 4.42], [4.84, 7.3, 4.43], [6.11, 5.11, 4.43], [4.78, 4.38, 6.49], [3.51, 6.57, 6.5], [6.03, 6.57, 6.49], [7.31, 4.38, 6.48], [3.47, 8.04, 8.57], [4.68, 5.84, 8.6], [2.16, 5.82, 8.54], [0.93, 8.0, 8.51], [4.67, 7.29, 10.72], [5.86, 5.1, 10.6], [3.3, 5.03, 10.58], [2.18, 7.29, 10.5], [1.94, 2.91, 11.11]], "top_of_the_easiest_route_A": [[1.69, 2.92, 18.44], [1.68, 0.01, 18.44], [4.21, 1.46, 18.44], [-0.0, 2.92, 19.38], [5.05, 0.01, 19.52], [2.52, 1.47, 19.52], [-0.84, 7.3, 18.44], [-0.85, 4.39, 18.44], [1.68, 5.84, 18.44], [-2.53, 7.3, 19.38], [2.52, 4.38, 19.52], [-0.0, 5.84, 19.52], [4.22, 7.3, 18.44], [4.21, 4.39, 18.44], [6.73, 5.84, 18.44], [2.52, 7.3, 19.38], [7.58, 4.38, 19.52], [5.05, 5.84, 19.52], [-0.0, 2.92, 21.28], [1.27, 0.71, 21.13], [3.8, 0.76, 21.13], [2.5, 2.93, 21.13], [-2.53, 7.3, 21.28], [-1.26, 5.09, 21.13], [1.27, 5.14, 21.13], [-0.03, 7.31, 21.13], [2.52, 7.3, 21.28], [3.8, 5.09, 21.13], [6.33, 5.14, 21.13], [5.03, 7.31, 21.13], [0.03, 2.93, 12.35], [5.04, -0.01, 12.27], [2.55, 1.45, 12.29], [3.38, 0.01, 13.36], [0.87, 1.48, 13.34], [3.39, 2.93, 13.36], [1.68, 0.0, 14.66], [4.22, 1.46, 14.66], [1.69, 2.93, 14.66], [2.53, 1.47, 15.89], [0.0, 2.92, 15.88], [5.05, 0.0, 15.88], [0.84, 1.46, 17.12], [3.37, 2.92, 17.12], [3.37, 0.0, 17.12], [-2.51, 7.3, 12.36], [2.54, 4.4, 12.25], [0.02, 5.83, 12.27], [0.86, 4.4, 13.32], [-1.68, 5.82, 13.28], [0.84, 7.32, 13.27], [-0.84, 4.38, 14.65], [1.68, 5.85, 14.66], [-0.84, 7.3, 14.65], [-0.0, 5.85, 15.88], [-2.53, 7.3, 15.88], [2.53, 4.38, 15.89], [-1.68, 5.84, 17.11], [0.84, 7.3, 17.11], [0.84, 4.39, 17.11], [2.53, 7.3, 12.38], [7.58, 4.42, 12.27], [5.06, 5.84, 12.27], [5.92, 4.4, 13.34], [3.38, 5.84, 13.35], [5.9, 7.32, 13.3], [4.22, 4.39, 14.66], [6.75, 5.85, 14.66], [4.22, 7.3, 14.66], [5.06, 5.84, 15.89], [2.52, 7.3, 15.89], [7.59, 4.38, 15.89], [3.37, 5.84, 17.12], [5.9, 7.3, 17.11], [5.9, 4.39, 17.11], [1.25, 2.18, 0.32], [2.52, 0.01, 0.32], [5.04, 0.0, 0.27], [3.76, 2.19, 0.32], [2.49, 1.45, 2.39], [1.24, 3.64, 2.37], [-1.3, 3.65, 2.37], [-0.04, 1.45, 2.37], [1.22, 0.72, 4.45], [-0.04, 2.9, 4.43], [2.48, 2.91, 4.45], [3.75, 0.72, 4.45], [2.47, -0.01, 6.51], [1.21, 2.16, 6.52], [3.73, 2.17, 6.54], [5.0, 0.0, 6.51], [1.19, 3.63, 8.55], [2.45, 1.44, 8.67], [-0.08, 1.42, 8.58], [-1.34, 3.66, 8.54], [3.68, 0.74, 10.72], [1.05, 0.6, 10.65], [-0.16, 2.93, 10.48], [-1.28, 6.56, 0.32], [-0.01, 4.39, 0.32], [2.51, 4.38, 0.27], [1.23, 6.57, 0.32], [-0.04, 5.84, 2.38], [-1.3, 8.02, 2.38], [-3.83, 8.03, 2.38], [-2.57, 5.84, 2.38], [-1.32, 5.11, 4.43], [-2.58, 7.29, 4.46], [-0.05, 7.29, 4.44], [1.22, 5.1, 4.42], [-0.06, 4.36, 6.46], [-1.33, 6.56, 6.52], [1.22, 6.56, 6.46], [2.47, 4.37, 6.48], [-1.33, 7.98, 8.64], [-0.02, 5.79, 8.47], [-2.58, 5.82, 8.65], [-3.91, 8.04, 8.53], [1.19, 5.09, 10.62], [-0.84, 6.3, 10.6], [-2.87, 7.39, 10.51], [3.78, 6.56, 0.32], [5.04, 4.39, 0.32], [7.56, 4.38, 0.27], [6.29, 6.57, 0.32], [5.02, 5.84, 2.39], [3.77, 8.03, 2.37], [1.23, 8.03, 2.37], [2.5, 5.83, 2.37], [3.75, 5.11, 4.44], [2.49, 7.29, 4.43], [5.01, 7.3, 4.44], [6.27, 5.1, 4.44], [5.0, 4.38, 6.53], [3.75, 6.56, 6.52], [6.26, 6.55, 6.51], [7.51, 4.36, 6.51], [3.74, 8.04, 8.59], [4.99, 5.84, 8.64], [2.46, 5.82, 8.55], [1.17, 8.01, 8.54], [4.99, 7.39, 10.68], [6.19, 5.06, 10.69], [3.66, 5.18, 10.67], [2.41, 7.31, 10.5], [2.2, 2.88, 10.98]]}, "notes_on_the_results": {"doubts": ["For Li in place of Cu, with one Cu vacancy, at the interface: in its lowest form the two sides have sheared by 0.4 Å, which one defect couldn't do to a wide interface, so its energy depends on the cell's coverage."]}, "run_times": ["search for forms and paths on the learned potential PET-MAD, 14 runs (107 to 147 atoms): 2 to 1,121 s each on 8 vCPUs (AMD EPYC, Intel Xeon).", "search for forms and paths on the learned potential PET-MAD, 2 runs (146 to 148 atoms): 611 to 6,577 s each on 16 vCPUs (AMD EPYC, Intel Xeon).", "force constants on the learned potential PET-MAD, from which DFT's optimiser starts, 9 runs (146 to 147 atoms): 48 to 188 s each on 8 vCPUs (AMD EPYC, Intel Xeon).", "r²SCAN relaxations of forms, paths and saddles in the DFT code, 12 runs (146 to 147 atoms): 14 to 71 s each on one H100.", "r²SCAN single point, with a search for lower electronic states, in the DFT code, 20 runs (107 to 147 atoms): 41 to 55 s each on one H100.", "PBEsol stresses of the perfect crystal, for its lattice, in the DFT code (1 atoms): 4 s on 16 vCPUs (AMD EPYC).", "PBEsol single point, with a search for lower electronic states, in the DFT code, 11 runs (107 to 147 atoms): 22 to 32 s each on one H100.", "RPBE stresses of the perfect crystal, for its lattice, in the DFT code (1 atoms): 5 s on 16 vCPUs (AMD EPYC).", "RPBE single point, with a search for lower electronic states, in the DFT code, 11 runs (107 to 147 atoms): 23 to 43 s each on one H100.", "r²SCAN relaxations of forms, paths and saddles in the DFT code, 12 runs (107 to 108 atoms): 195 to 518 s each on 8 vCPUs (AMD EPYC 9755)."]}